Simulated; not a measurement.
{"formula": "K2Al2Si3O10", "space_group": "Fdd2", "property": "a calculation that gave no result", "of": {"calculation": "the vibrations' shifts with pressure"}, "method": {"name": "the vibrations' shifts with pressure, for the crystal as relaxed in r²SCAN", "program": "dft"}, "notes": ["The remaining notes are on the crystal's structure and ground state.", "The gap in r²SCAN is typically 20 to 30% too narrow, by our tests."], "structure": {"cell": {"a": 16.891, "b": 18.171, "c": 6.496}, "sites": [["K", "16b", 0.0504, 0.1836, 0], ["Al", "16b", 0.035, 0.0977, 0.4847], ["Si", "8a", 0, 0, 0.8671], ["Si", "16b", 0.1063, 0.4716, 0.7427], ["O", "16b", 0.0422, 0.0637, 0.7353], ["O", "16b", 0.0524, 0.1936, 0.476], ["O", "16b", 0.0613, 0.4193, 0.9046], ["O", "16b", 0.0671, 0.4613, 0.5121], ["O", "16b", 0.1015, 0.057, 0.3095]], "relaxed_in": "r²SCAN", "starting_structure": "a calculated one from the Materials Project"}, "ground_state": {"method": "r²SCAN", "program": "dft", "energy_above_hull_meV_per_atom": 23, "magnetic_order": "none"}, "notes_on_the_results": {"notes": ["No shifts with pressure are given, since the structure rearranges, with atoms moving by up to 0.18 Å."]}, "run_times": {"this_calculation": ["r²SCAN relaxation in a fixed cell, 8 runs (34 atoms, 81 k-points): from 19 s (1 step) to 55 s (7 steps) on 16 vCPUs (AMD EPYC), summing to 5.5 min."]}}